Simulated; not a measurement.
{"formula": "MnCoNiGa", "space_group": "F-43m", "property": "Bader charges", "method": {"name": "r²SCAN, with Bader's analysis of the density", "program": "our DFT code", "known_error": "In our tests on over 100 crystals, our DFT code's and VASP's mean charges of an element differed by 0.01 e in the median, and by about 0.3 e at most, in perchlorates, where our DFT code's match a calculation with all the electrons."}, "notes": ["A Bader charge is not an oxidation state: in a salt it's usually smaller, and in an alloy it also counts how the atoms share the space.", "Our own script averages the atoms' charges, and gives any maximum of the density on a bond between two like atoms of a non-metal or metalloid to those atoms.", "Electrons between the atoms, as in an electride, count as an atom's unless the density has a maximum there.", "The remaining notes are on the crystal's structure and ground state.", "r²SCAN can give a metal moments that are too large, or that the real one lacks, and can choose the wrong order."], "structure": {"cell": {"a": 5.739}, "sites": [["Mn", "4a", 0, 0, 0], ["Co", "4c", 0.25, 0.25, 0.25], ["Ni", "4d", 0.75, 0.75, 0.75], ["Ga", "4b", 0.5, 0.5, 0.5]], "relaxed_in": "r²SCAN", "starting_structure": "a calculated one from the Open Quantum Materials Database"}, "values": {"mean_charges_e": {"Mn": 0.58, "Co": -0.29, "Ni": -0.49, "Ga": 0.2}, "mean_basin_volumes_Å3": {"Mn": 10.5, "Co": 12.2, "Ni": 12.5, "Ga": 12.0}}, "ground_state": {"method": "r²SCAN", "program": "our DFT code", "energy_above_hull_meV_per_atom": 0, "magnetic_order": "ferromagnetic"}, "run_times": {"this_property": ["Our DFT code, r²SCAN single point with Bader charges (4 atoms, 16×16×16 k-mesh, spin-polarised): 53 s on 4 vCPUs (AMD EPYC)."]}}